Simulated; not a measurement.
{"material": "Pbcn W₂C(111) on Pnma TiB(001)", "family": "joints between two conductors", "design": {"substrate": "TiB", "film": "W2C", "fit": 1}, "method": "One abrupt interface between two stoichiometric slabs in vacuum, at 0 K, with the film strained to the substrate. Indices are on the axes of each space group's standard setting. Each crystal was relaxed beforehand in r²SCAN+rVV10 in VASP. The learned potential PET-MAD ranked its faces and endings, and with D3 chose the arrangement, and but for magnetic metals and some other magnets set the film's thinning and inner displacements and each slab's far face, which DFT holds as they are. r²SCAN+rVV10 in our DFT code (PAW, 480 eV, dipole correction) relaxed up to 6 Å on each side of the interface, and the same atoms of each slab alone, for up to three pairs of endings. The values are those of the pair with the highest work of separation less the cost of its two cuts, which is the potential's less what the bare slabs gain in DFT.", "check_against_measurements": {"summary": "The works were compared with published values for 30 pairs. The 6 pairs of solid elements, whose values rest on estimated surface energies, were 0.27 J/m² off (root mean square), but the 24 of a metal on a carbide, nitride or boride, mostly measured as liquid drops and then raised by 28% (the median by which the solid metals' calculated surface energies exceed their liquids' measured surface tensions), were 1.3 J/m² too high on average, and their differences hardly beat predicting none (1.15 against 1.26 J/m²). The work functions of 41 faces, nearly all of elements, were 0.31 eV off, and 0.11 eV too low on average. Works between other compounds, and the distance, are unchecked. About a fifth of the library was added after this comparison: most of its magnets, ordered alloys and semimetals, every crystal of over 24 atoms, and those with Pr, Nd or a noble gas.", "properties": {"work of separation": {"bar": "missed, with an error in a change of 1.18 J/m², against a bar of 0.45 and 1.44 for predicting no change", "least_change_taken_as_resolved": "1.45 J/m²"}, "contact potential": {"bar": "missed, with an error in a change of 0.41 eV, against a bar of 0.30 and 0.82 for predicting no change", "least_change_taken_as_resolved": "0.45 eV"}}}, "warnings": ["Nothing tests how far the two crystals would react in time, or whether this interface could be grown. Other faces, endings or oxygen contents can give very different values."], "caution": "Some of these results are doubtful; see the notes after them.", "substrate": {"formula": "TiB", "space_group": "Pnma", "lattice_lengths_A": [6.101, 3.047, 4.554], "face": "(001)", "cells_in_the_ending": 1, "outer_planes_before_relaxing": "TiB, TiB at 1.3 Å, TiB at 2.3 Å", "on_the_relaxed_bare_face": "each element's outermost atom lies at a depth of 0.0 Å for Ti and 0.2 Å for B", "bare_work_function_eV": 3.6}, "film": {"formula": "W2C", "space_group": "Pbcn", "lattice_lengths_A": [4.705, 6.063, 5.194], "face": "(111)", "cells_in_the_ending": 1, "outer_planes_before_relaxing": "W₂, W₂ at 0.9 Å, WC₂ at 1.3 Å, WC₂ at 1.9 Å", "on_the_relaxed_bare_face": "each element's outermost atom lies at a depth of 0.0 Å for W and 0.8 Å for C", "note": "The lattice lengths are the unstrained crystal's, and the bare levels the strained film's.", "bare_work_function_eV": 4.49}, "fit": "2 cells of W₂C(111) on 5 of TiB(001), with [10-1] along [1-10], in 92.9 Å² and 216 atoms; the film is strained by −0.2% and −5.0% in the plane and +2.7% along its normal", "values": {"work_of_separation_J_per_m2": 5.43, "shortest_distance_across_A": 1.74, "contact_potential_eV": 0.88}, "standard_errors": {"work_of_separation_J_per_m2": 0.09, "contact_potential_eV": 0.14, "shortest_distance_across_A": 0.16}, "definitions": {"work_of_separation_J_per_m2": "The energy to part the interface into two relaxed slabs, with the film still strained.", "shortest_distance_across_A": "The shortest distance between an atom of the substrate and one of the film.", "contact_potential_eV": "The film's work function less the substrate's, on the bare faces that join.", "standard_errors": "Rough allowances for tied endings, a field in a slab, charge in r²SCAN's bands or a semimetal's gap on the k-mesh. They aren't statistical, and leave out the method's own error."}, "search": ["the learned potential PET-MAD, with D3's dispersion, relaxed 108 placings of 9 pairs of endings, and has a work of separation of 5.91 J/m² for this one", "TiB ends, before relaxing and in one cell of its face, in TiB, TiB at 1.3 Å, TiB at 2.3 Å", "W₂C ends, before relaxing and in one cell of its face, in W₂, W₂ at 0.9 Å, WC₂ at 1.3 Å, WC₂ at 1.9 Å"], "other_endings": ["in the same DFT with TiB ending in B, TiB at 1.0 Å, TiB at 2.2 Å, which ranks 0.09 J/m² behind: contact potential +0.60 eV and work of separation 5.60 J/m², with a bare work function of 3.88 eV for TiB and W–B nearest across (its joined cell's furthest atom, of W, moved 1.34 Å; less sure, for a rearranged joined cell and the start of a reaction or of mixing)", "in the same DFT with TiB ending in TiB, TiB at 1.1 Å, TiB at 2.3 Å, which ranks 0.18 J/m² behind: contact potential +0.69 eV and work of separation 5.32 J/m², with a bare work function of 3.80 eV for TiB and C–Ti nearest across (its joined cell's furthest atom, of W, moved 1.23 Å; less sure, for a rearranged joined cell and the start of a reaction or of mixing)", "another pair of endings ties with the first, in this ranking or in the potential's alone, so its values could have come first"], "bonding": "shortest distance across 1.74 Å (C–B, the film's atom first); contacts within 1.17 times their covalent radii and 0.7 Å of both atoms' shortest: C–B 1.1 per nm² at 1.74 Å, W–B 18.3 per nm² at 2.15–2.54 Å, C–Ti 5.4 per nm² at 2.17–2.42 Å, W–Ti 22.6 per nm² at 2.56–2.94 Å", "structure": {"cell_A": [[3.047, 6.101, 0.0], [-12.189, 6.101, 0.0], [0.0, 0.0, 38.4]], "symbols": "B Ti Ti B B Ti Ti B B Ti Ti B B Ti Ti B B Ti Ti B B Ti Ti B B Ti Ti B B Ti Ti B B Ti Ti B B Ti Ti B B Ti Ti B B Ti Ti B B Ti Ti B B Ti Ti B B Ti Ti B B Ti Ti B B Ti Ti B B Ti Ti B B Ti Ti B B Ti Ti B B Ti Ti B B Ti Ti B B Ti Ti B B Ti Ti B B Ti Ti B B Ti Ti B B Ti Ti B B Ti Ti B B Ti Ti B B Ti Ti B W W C C W W C C W W W W W W C C W W C C W W W W W W C C W W C C W W W W W W C C W W C C W W W W W W C C W W C C W W W W W W C C W W C C W W W W W W C C W W C C W W W W W W C C W W C C W W W W", "substrate_atoms": 120, "positions_from_the_learned_potential_A": [[-8.38, 8.81, 6.85], [-6.86, 7.25, 6.72], [-6.86, 10.21, 7.71], [-11.43, 5.91, 7.96], [-6.86, 6.25, 8.82], [-8.38, 8.05, 8.98], [-8.38, 11.09, 10.09], [-6.86, 9.32, 10.22], [-8.38, 8.97, 11.12], [-6.86, 7.17, 11.23], [-6.86, 10.23, 12.37], [-11.43, 5.92, 12.47], [-6.86, 6.28, 13.38], [-8.38, 8.07, 13.49], [-8.36, 11.14, 14.65], [-6.86, 9.33, 14.74], [-8.37, 8.98, 15.64], [-6.9, 7.17, 15.78], [-6.82, 10.26, 16.93], [-11.4, 5.95, 17.08], [-6.86, 6.21, 18.05], [-8.34, 8.1, 18.24], [-8.49, 11.13, 19.25], [-6.67, 9.38, 19.0], [-5.33, 8.81, 6.85], [-3.81, 7.25, 6.72], [-6.86, 4.11, 7.71], [-8.38, 5.91, 7.96], [-3.81, 6.25, 8.82], [-5.33, 8.05, 8.98], [-8.38, 4.99, 10.09], [-3.81, 9.32, 10.22], [-5.33, 8.97, 11.12], [-3.81, 7.17, 11.23], [-6.86, 4.13, 12.37], [-8.38, 5.92, 12.47], [-3.81, 6.28, 13.38], [-5.33, 8.07, 13.49], [-8.38, 5.03, 14.65], [-3.81, 9.34, 14.72], [-5.34, 8.97, 15.62], [-3.8, 7.18, 15.7], [-6.87, 4.14, 16.89], [-8.38, 5.96, 17.17], [-3.81, 6.26, 17.83], [-5.33, 7.96, 17.81], [-4.53, 9.59, 19.68], [-3.94, 7.11, 19.49], [-5.33, 2.71, 6.85], [-0.76, 7.25, 6.72], [-3.81, 4.11, 7.71], [-5.33, 5.91, 7.96], [-0.76, 6.25, 8.82], [-2.29, 8.05, 8.98], [-5.33, 4.99, 10.09], [-3.81, 3.22, 10.22], [-5.33, 2.87, 11.12], [-0.76, 7.17, 11.23], [-3.81, 4.13, 12.37], [-5.33, 5.92, 12.47], [-0.76, 6.28, 13.38], [-2.29, 8.07, 13.49], [-5.35, 5.02, 14.64], [-3.81, 3.24, 14.73], [-5.34, 2.86, 15.64], [-0.76, 7.2, 15.74], [-3.83, 4.1, 16.91], [-5.35, 5.85, 17.0], [-0.76, 6.28, 17.84], [-2.35, 8.06, 18.06], [-5.14, 5.02, 19.29], [-3.93, 3.07, 19.18], [0.76, 2.71, 6.85], [-9.9, 7.25, 6.72], [-9.9, 10.21, 7.71], [0.76, 5.91, 7.96], [-9.9, 6.25, 8.82], [0.76, 1.95, 8.98], [0.76, 4.99, 10.09], [-9.9, 9.32, 10.22], [0.76, 2.87, 11.12], [-9.9, 7.17, 11.23], [-9.9, 10.23, 12.37], [0.76, 5.92, 12.47], [-9.9, 6.28, 13.38], [0.76, 1.97, 13.49], [0.76, 5.03, 14.63], [-9.9, 9.33, 14.74], [0.77, 2.88, 15.63], [-9.89, 7.21, 15.82], [-9.89, 10.28, 16.86], [0.77, 5.94, 16.97], [-9.9, 6.28, 17.95], [0.76, 1.95, 18.2], [0.74, 4.97, 19.12], [-9.94, 9.47, 18.85], [-2.29, 2.71, 6.85], [-0.76, 1.15, 6.72], [-0.76, 4.11, 7.71], [-2.29, 5.91, 7.96], [2.28, 6.25, 8.82], [-2.29, 1.95, 8.98], [-2.29, 4.99, 10.09], [-0.76, 3.22, 10.22], [-2.29, 2.87, 11.12], [-0.76, 1.07, 11.23], [-0.76, 4.13, 12.37], [-2.29, 5.92, 12.47], [2.29, 6.28, 13.38], [-2.29, 1.97, 13.49], [-2.28, 5.02, 14.63], [-0.76, 3.24, 14.73], [-2.29, 2.87, 15.64], [-0.74, 1.11, 15.79], [-0.76, 4.12, 16.9], [-2.29, 5.92, 16.93], [2.27, 6.32, 17.95], [-2.32, 2.0, 18.09], [-2.29, 5.09, 19.03], [-0.84, 3.32, 19.48], [-5.83, 7.41, 31.62], [-3.04, 8.6, 31.41], [-7.78, 6.83, 31.54], [-3.84, 6.73, 31.68], [-4.62, 4.94, 30.97], [-9.57, 6.13, 30.82], [-6.6, 4.31, 30.76], [-7.26, 10.3, 30.83], [-8.16, 8.51, 30.35], [-5.42, 9.66, 30.18], [-6.95, 5.99, 29.65], [-4.26, 7.15, 29.41], [-5.82, 3.49, 28.79], [-7.7, 10.73, 28.58], [-4.68, 8.88, 28.35], [-8.49, 8.85, 28.31], [-9.3, 6.97, 28.11], [-6.56, 8.22, 27.79], [-3.6, 6.36, 27.54], [-7.39, 6.34, 27.56], [-8.2, 4.47, 27.28], [-5.5, 5.65, 27.07], [-3.96, 8.11, 26.5], [-8.96, 9.21, 26.29], [-10.48, 5.57, 25.73], [-7.79, 6.73, 25.51], [-4.76, 4.85, 25.26], [-8.59, 4.86, 25.24], [-6.36, 9.08, 25.02], [-6.67, 4.22, 24.7], [-8.26, 8.43, 24.45], [-4.44, 8.44, 24.47], [-5.23, 6.56, 24.21], [-2.55, 7.73, 23.92], [-4.06, 4.09, 23.41], [-9.03, 5.24, 23.21], [-7.57, 7.6, 22.65], [-4.87, 8.83, 22.45], [-9.4, 6.98, 21.96], [-5.63, 6.94, 22.16], [-6.46, 5.06, 21.94], [-3.73, 6.28, 21.6], [-8.32, 4.51, 21.34], [-4.55, 4.42, 21.37], [-2.36, 8.71, 21.02], [-7.12, 9.78, 21.09], [-8.86, 6.12, 20.04], [-6.3, 7.39, 20.16], [-1.25, 1.31, 31.62], [-10.66, 8.6, 31.41], [-0.16, 6.83, 31.54], [-11.46, 6.73, 31.68], [-9.19, 11.04, 30.97], [-1.95, 6.13, 30.82], [1.01, 4.31, 30.76], [-2.68, 4.2, 30.83], [-3.59, 2.41, 30.35], [-0.84, 3.56, 30.18], [0.66, 5.99, 29.65], [0.31, 1.05, 29.41], [-10.4, 9.59, 28.79], [-3.13, 4.63, 28.58], [-0.11, 2.78, 28.35], [-3.92, 2.75, 28.31], [-1.68, 6.97, 28.11], [-1.99, 2.12, 27.79], [-11.21, 6.36, 27.54], [0.23, 6.34, 27.56], [-0.58, 4.47, 27.28], [2.12, 5.65, 27.07], [0.61, 2.01, 26.5], [-4.39, 3.11, 26.29], [-2.85, 5.57, 25.69], [-0.17, 6.74, 25.52], [-9.35, 10.95, 25.27], [-0.97, 4.89, 25.15], [-1.77, 3.0, 25.0], [0.93, 4.22, 24.68], [-3.69, 2.33, 24.45], [0.13, 2.37, 24.41], [-0.64, 0.48, 24.24], [-10.16, 7.73, 23.93], [-8.64, 10.17, 23.45], [-1.42, 5.17, 23.04], [-2.9, 1.51, 22.7], [-0.24, 2.82, 22.32], [-1.8, 6.96, 22.07], [-1.01, 0.86, 22.24], [1.17, 5.09, 21.86], [-11.3, 6.26, 21.79], [-0.72, 4.52, 20.67], [-9.09, 10.49, 21.37], [-9.93, 8.73, 20.87], [-2.66, 3.47, 20.95], [-0.73, 6.87, 20.16], [-0.97, 1.16, 20.15]], "relaxed_positions_A": [[-8.38, 8.81, 6.85], [-6.86, 7.25, 6.72], [-6.86, 10.21, 7.71], [-11.43, 5.91, 7.96], [-6.86, 6.25, 8.82], [-8.38, 8.05, 8.98], [-8.38, 11.09, 10.09], [-6.86, 9.32, 10.22], [-8.38, 8.97, 11.12], [-6.86, 7.17, 11.23], [-6.86, 10.23, 12.37], [-11.43, 5.92, 12.47], [-6.86, 6.28, 13.38], [-8.38, 8.07, 13.49], [-8.37, 11.13, 14.65], [-6.86, 9.34, 14.73], [-8.37, 8.99, 15.65], [-6.87, 7.19, 15.75], [-6.83, 10.27, 16.91], [-11.42, 5.95, 17.06], [-6.83, 6.29, 17.94], [-8.31, 8.1, 18.17], [-8.42, 11.12, 19.26], [-6.62, 9.44, 19.01], [-5.33, 8.81, 6.85], [-3.81, 7.25, 6.72], [-6.86, 4.11, 7.71], [-8.38, 5.91, 7.96], [-3.81, 6.25, 8.82], [-5.33, 8.05, 8.98], [-8.38, 4.99, 10.09], [-3.81, 9.32, 10.22], [-5.33, 8.97, 11.12], [-3.81, 7.17, 11.23], [-6.86, 4.13, 12.37], [-8.38, 5.92, 12.47], [-3.81, 6.28, 13.38], [-5.33, 8.07, 13.49], [-8.37, 5.02, 14.65], [-3.81, 9.33, 14.75], [-5.33, 8.98, 15.63], [-3.8, 7.17, 15.71], [-6.88, 4.13, 16.94], [-8.37, 5.98, 17.08], [-3.83, 6.21, 17.82], [-5.31, 7.97, 17.82], [-4.4, 9.25, 19.87], [-4.03, 6.95, 19.43], [-5.33, 2.71, 6.85], [-0.76, 7.25, 6.72], [-3.81, 4.11, 7.71], [-5.33, 5.91, 7.96], [-0.76, 6.25, 8.82], [-2.29, 8.05, 8.98], [-5.33, 4.99, 10.09], [-3.81, 3.22, 10.22], [-5.33, 2.87, 11.12], [-0.76, 7.17, 11.23], [-3.81, 4.13, 12.37], [-5.33, 5.92, 12.47], [-0.76, 6.28, 13.38], [-2.29, 8.07, 13.49], [-5.35, 5.0, 14.64], [-3.81, 3.22, 14.76], [-5.35, 2.85, 15.66], [-0.77, 7.19, 15.77], [-3.84, 4.06, 16.94], [-5.35, 5.84, 16.97], [-0.77, 6.26, 17.91], [-2.36, 8.01, 18.13], [-5.27, 4.99, 19.28], [-3.92, 3.05, 19.28], [0.76, 2.71, 6.85], [-9.9, 7.25, 6.72], [-9.9, 10.21, 7.71], [0.76, 5.91, 7.96], [-9.9, 6.25, 8.82], [0.76, 1.95, 8.98], [0.76, 4.99, 10.09], [-9.9, 9.32, 10.22], [0.76, 2.87, 11.12], [-9.9, 7.17, 11.23], [-9.9, 10.23, 12.37], [0.76, 5.92, 12.47], [-9.9, 6.28, 13.38], [0.76, 1.97, 13.49], [0.76, 5.03, 14.66], [-9.9, 9.34, 14.75], [0.76, 2.87, 15.66], [-9.9, 7.22, 15.78], [-9.88, 10.26, 16.88], [0.77, 5.93, 17.01], [-9.9, 6.28, 17.86], [0.77, 1.96, 18.17], [0.78, 4.95, 19.16], [-9.9, 9.42, 18.9], [-2.29, 2.71, 6.85], [-0.76, 1.15, 6.72], [-0.76, 4.11, 7.71], [-2.29, 5.91, 7.96], [2.28, 6.25, 8.82], [-2.29, 1.95, 8.98], [-2.29, 4.99, 10.09], [-0.76, 3.22, 10.22], [-2.29, 2.87, 11.12], [-0.76, 1.07, 11.23], [-0.76, 4.13, 12.37], [-2.29, 5.92, 12.47], [2.29, 6.28, 13.38], [-2.29, 1.97, 13.49], [-2.28, 5.01, 14.65], [-0.76, 3.23, 14.75], [-2.29, 2.86, 15.66], [-0.75, 1.11, 15.79], [-0.77, 4.11, 16.93], [-2.29, 5.9, 16.98], [2.29, 6.31, 17.96], [-2.31, 1.98, 18.15], [-2.32, 5.06, 19.09], [-0.82, 3.31, 19.45], [-5.78, 7.42, 31.69], [-2.99, 8.61, 31.48], [-7.73, 6.84, 31.62], [-3.79, 6.74, 31.75], [-4.57, 4.95, 31.04], [-9.52, 6.14, 30.89], [-6.56, 4.32, 30.83], [-7.21, 10.31, 30.9], [-8.11, 8.52, 30.43], [-5.37, 9.67, 30.25], [-6.91, 6.0, 29.72], [-4.21, 7.16, 29.48], [-5.78, 3.5, 28.87], [-7.65, 10.74, 28.65], [-4.63, 8.89, 28.42], [-8.44, 8.87, 28.39], [-9.25, 6.98, 28.18], [-6.51, 8.23, 27.86], [-3.55, 6.37, 27.61], [-7.34, 6.35, 27.64], [-8.15, 4.48, 27.35], [-5.45, 5.66, 27.14], [-3.92, 8.12, 26.57], [-8.91, 9.22, 26.37], [-10.43, 5.57, 25.81], [-7.73, 6.72, 25.59], [-4.71, 4.86, 25.32], [-8.54, 4.86, 25.32], [-6.29, 9.08, 25.11], [-6.63, 4.22, 24.77], [-8.22, 8.45, 24.56], [-4.38, 8.42, 24.54], [-5.21, 6.55, 24.26], [-2.49, 7.74, 24.0], [-3.99, 4.12, 23.46], [-8.96, 5.24, 23.27], [-7.54, 7.65, 22.77], [-4.83, 8.83, 22.55], [-9.35, 7.02, 22.14], [-5.62, 6.95, 22.21], [-6.4, 5.06, 21.99], [-3.72, 6.35, 21.56], [-8.26, 4.51, 21.38], [-4.42, 4.49, 21.39], [-2.21, 8.76, 21.23], [-7.06, 9.81, 21.14], [-8.39, 5.5, 19.39], [-6.37, 7.36, 20.18], [-1.21, 1.32, 31.69], [-10.61, 8.61, 31.48], [-0.11, 6.84, 31.62], [-11.41, 6.74, 31.75], [-9.14, 11.05, 31.04], [-1.9, 6.14, 30.89], [1.06, 4.32, 30.83], [-2.64, 4.21, 30.9], [-3.54, 2.42, 30.43], [-0.8, 3.57, 30.25], [0.71, 6.0, 29.72], [0.36, 1.06, 29.48], [-10.35, 9.6, 28.87], [-3.08, 4.64, 28.65], [-0.06, 2.79, 28.42], [-3.87, 2.77, 28.39], [-1.64, 6.98, 28.18], [-1.94, 2.13, 27.86], [-11.17, 6.37, 27.61], [0.28, 6.35, 27.64], [-0.53, 4.48, 27.35], [2.16, 5.66, 27.14], [0.66, 2.02, 26.57], [-4.34, 3.12, 26.37], [-2.81, 5.59, 25.76], [-0.11, 6.75, 25.61], [-9.29, 10.97, 25.35], [-0.92, 4.9, 25.23], [-1.72, 3.01, 25.1], [0.98, 4.25, 24.75], [-3.64, 2.35, 24.53], [0.18, 2.39, 24.48], [-0.6, 0.5, 24.3], [-10.11, 7.74, 24.06], [-8.55, 10.21, 23.54], [-1.41, 5.14, 23.11], [-2.86, 1.5, 22.8], [-0.14, 2.82, 22.43], [-1.77, 6.92, 22.17], [-0.96, 0.86, 22.29], [1.25, 5.06, 21.89], [-11.22, 6.28, 21.87], [-0.64, 4.47, 20.73], [-9.02, 10.49, 21.45], [-9.81, 8.7, 20.92], [-2.53, 3.41, 21.04], [-0.71, 6.87, 20.27], [-0.87, 1.13, 20.18]], "largest_force_eV_per_A": 0.04}, "notes_on_the_results": {"warnings": ["The joined cell has rearranged, moving an atom of B in TiB by 2.4 Å and an atom of W in W₂C by 1.2 Å, and another search could end elsewhere.", "The crystals have begun to react or mix, and the values include that. These atoms have lost at least half of their shortest bonds to their own crystal, and are bonded to the other: 1 Ti of TiB (from B to C) and 1 W of W₂C (from C to B)."]}, "run_times": ["structure search with the learned potential PET-MAD and D3 (216 atoms): 868 s on 16 vCPUs (AMD EPYC).", "r²SCAN+rVV10 relaxation of a slab in our DFT code, 8 runs (96 to 216 atoms): 237 to 3,687 s each on 16 vCPUs (Intel Xeon).", "r²SCAN+rVV10 single point of a slab in our DFT code, 3 runs (216 atoms): 371 to 408 s each on 60 vCPUs (AMD EPYC).", "r²SCAN+rVV10 single point of a slab in our DFT code, 4 runs (96 to 120 atoms): 287 to 512 s each on 16 vCPUs (Intel Xeon)."]}